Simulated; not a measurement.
{"formula": "Tl9BiTe6", "space_group": "I4/m", "property": "Bader charges", "method": {"name": "r²SCAN+rVV10, with Bader's analysis of the density", "program": "our DFT code", "known_error": "In our tests on over 100 crystals, our DFT code's and VASP's mean charges of an element differed by 0.01 e in the median, and by about 0.3 e at most, in perchlorates, where our DFT code's match a calculation with all the electrons."}, "notes": ["Sites are numbered by element in the order of the structure's list, and are given only where an element's atoms differ by 0.05 e or more.", "A Bader charge is not an oxidation state: in a salt it's usually smaller, and in an alloy it also counts how the atoms share the space.", "Our own script averages the atoms' charges, and gives any maximum of the density on a bond between two like atoms of a non-metal or metalloid to those atoms.", "The values leave out spin–orbit coupling.", "The remaining notes are on the crystal's structure and ground state.", "The ground state's two gaps alone don't show whether spin–orbit coupling has inverted the bands.", "Without spin–orbit coupling, the gap in r²SCAN+rVV10 of a compound of Pb, Bi or Po can be far wider than the real one, as it is in PbTe and Bi₂Te₃.", "With spin–orbit coupling a gap in r²SCAN+rVV10 is usually too narrow, unless the bands are inverted, so it needn't be nearer the real one than the gap without."], "values": {"mean_charges_e": {"Tl": 0.39, "Bi": 0.78, "Te": -0.72}, "charges_of_unlike_sites_e": {"Te1": -0.76, "Te2": -0.7}, "mean_basin_volumes_Å3": {"Tl": 29.2, "Bi": 26.3, "Te": 38.3}}, "structure": {"cell": {"a": 8.878, "c": 13.17}, "sites": [["Tl", "2a", 0, 0, 0], ["Tl", "16i", 0.1426, 0.3495, 0.1595], ["Bi", "2b", 0, 0, 0.5], ["Te", "4e", 0, 0, 0.2596], ["Te", "8h", 0.1742, 0.6526, 0]], "relaxed_in": "r²SCAN+rVV10", "starting_structure": "a calculated one from the Materials Project"}, "ground_state": {"method": "r²SCAN+rVV10", "program": "our DFT code", "energy_above_hull_meV_per_atom": 0, "magnetic_order": "none"}, "run_times": {"this_property": ["Our DFT code, r²SCAN+rVV10 single point with Bader charges (16 atoms, 75 k-points): 12 s on 16 vCPUs (Intel Xeon)."]}}